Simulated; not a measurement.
{"formula": "AgGa3Al4", "space_group": "Imm2", "property": "Bader charges", "method": {"name": "r²SCAN, with Bader's analysis of the density", "program": "our DFT code", "known_error": "In our tests on over 100 crystals, our DFT code's and VASP's mean charges of an element differed by 0.01 e in the median, and by about 0.3 e at most, in perchlorates, where our DFT code's match a calculation with all the electrons."}, "notes": ["Sites are numbered by element in the order of the structure's list, and are given only where an element's atoms differ by 0.05 e or more.", "A Bader charge is not an oxidation state: in a salt it's usually smaller, and in an alloy it also counts how the atoms share the space.", "Our own script averages the atoms' charges, and gives any maximum of the density on a bond between two like atoms of a non-metal or metalloid to those atoms.", "Electrons between the atoms, as in an electride, count as an atom's unless the density has a maximum there."], "structure": {"cell": {"a": 5.574, "b": 9.367, "c": 5.343}, "sites": [["Ag", "2a", 0, 0, 0], ["Ga", "2b", 0, 0.5, 0.4765], ["Ga", "4d", 0, 0.2166, 0.6501], ["Al", "4c", 0.2549, 0, 0.4316], ["Al", "4d", 0, 0.2711, 0.1506]], "relaxed_in": "r²SCAN", "starting_structure": "a calculated one from the Alexandria database"}, "values": {"mean_charges_e": {"Ag": -0.95, "Ga": -0.58, "Al": 0.68}, "charges_of_unlike_sites_e": {"Ga1": -0.27, "Ga2": -0.74, "Al1": 0.59, "Al2": 0.76}, "mean_basin_volumes_Å3": {"Ag": 22.2, "Ga": 20.5, "Al": 13.9}}, "ground_state": {"method": "r²SCAN", "program": "our DFT code", "energy_above_hull_meV_per_atom": 129, "magnetic_order": "none"}, "run_times": {"this_property": ["Our DFT code, r²SCAN single point with Bader charges (8 atoms, 9×9×9 k-mesh): 43 s on 4 vCPUs (Intel Xeon)."]}}